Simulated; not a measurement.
{"series": "Permittivity and gap: rutile TiO₂ with 1 M for Ti and 1 Cl for O in 16 formula units, in the lowest arrangement found, stress-free", "what_changes": "M", "about": "These values are gathered from the members' own records, and the series may have further members that aren't given here. A pair of members is compared in the methods that have both. The methods disagree on it if two put it in opposite orders, each by more than any stated margin, and it's otherwise too close to tell if one is within that margin. Signs are counted likewise. A percentage is null where the mean size is within the margin. Agreement between methods doesn't show that they're right.", "quantities": [{"quantity": "1000 over the mean static permittivity", "methods_and_checks": ["DFT in VASP at 0 K, in small ordered cells, from structures that the learned potential PET-MAD proposed. Each functional has its own relaxations. A ferroelectric cell's permittivity is that of one frozen domain. So a dopant or strain that makes it more polar can lower it here, and yet raise it at room temperature, by bringing the Curie point nearer. No such permittivity has a check against measurements. Of the checks against measurements that bear on such cells, r²SCAN+rVV10 passed 1 and missed 3, as the members' records say. It missed the check of changes with doping and alloying. A doped cell is one arrangement in one shape of cell, either of which can decide the sign of a change. Undoped rutile TiO₂ is much too soft here. Its permittivity in r²SCAN+rVV10 is about 270 along a and 440 along c, against a measured 90 and 167 at room temperature, and 115 and 251 at 4 K (Samara and Peercy). So it probably turns polar too readily with strain or dopants. In PBEsol even the stress-free crystal distorts, by its vibration at (½, ½, ¼), which the real one doesn't."], "agreement": {"margin": 0.3, "all methods": {"on_each_pair's_order": {"agree": 5, "disagree": 6, "too_close_to_tell": 4}}}}, {"quantity": "the permittivity between fields of ±1 MV/cm along the most polarisable axis", "methods_and_checks": ["DFT in VASP at 0 K, in small ordered cells, from structures that the learned potential PET-MAD proposed. Each functional has its own relaxations. Of the checks against measurements that bear on such cells, r²SCAN+rVV10 passed none and missed 1, as the members' records say. A doped cell is one arrangement in one shape of cell, either of which can decide the sign of a change."], "agreement": {"margin": 7.4, "all methods": {"on_each_pair's_order": {"agree": 8, "disagree": 6, "too_close_to_tell": 1}}}}, {"quantity": "the gap, in eV", "methods_and_checks": ["DFT in VASP at 0 K, in small ordered cells, from structures that the learned potential PET-MAD proposed. Each functional has its own relaxations, but for the hybrids and any G₀W₀, which are on the r²SCAN+rVV10 structures. Of the checks against measurements that bear on such cells, HSE06 passed 1 and missed none, as the members' records say. A doped cell is one arrangement in one shape of cell, either of which can decide the sign of a change."], "agreement": {"margin": 0.02, "all methods": {"on_each_pair's_order": {"agree": 5, "disagree": 4, "too_close_to_tell": 6}}}}]}